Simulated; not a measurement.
{"formula": "Cs2AuBr4", "space_group": "P4/mmm", "property": "effective masses", "method": {"name": "r²SCAN+rVV10 without spin–orbit coupling or phonons, as the bare bands' conductivity masses, averaged over each edge's carriers at 300 K", "program": "The DFT code and BoltzTraP2 26.3.1"}, "notes": ["A carrier's mass is the harmonic mean over directions.", "The distance to the next band is the least at one k-point, among the states within 0.1 eV of the edge.", "The moments are held in their order, which a real crystal may have lost at 300 K. Another order, even of nearly the same energy, can halve or double a heavy mass.", "Values are capped at 50 mₑ. A heavier mass is only rough, and the interpolation's noise can make it far too light.", "The remaining notes are on the crystal's structure and ground state.", "Without a U, the gap in r²SCAN+rVV10 of a compound with moments on an open d shell can be several times too narrow.", "r²SCAN+rVV10 can choose the wrong magnetic order, or give one to a crystal that really has none."], "caution": "Some of these results are doubtful; see the notes after them.", "structure": {"cell": {"a": 7.795, "c": 4.754}, "sites": [["Cs", "2e", 0, 0.5, 0.5], ["Au", "1a", 0, 0, 0], ["Br", "4j", 0.234, 0.234, 0]], "relaxed_in": "r²SCAN+rVV10", "starting_structure": "a calculated one from the Alexandria database"}, "values": {"electron_mass_mₑ": 5.1, "electron_masses_by_direction_mₑ": {"in the ab plane": 3.4, "along c": "over 50"}, "electron_density_of_states_mass_mₑ": 11, "effective_density_of_conduction_states_at_300_K_per_cm3": 9.3e+20, "distance_to_the_next_conduction_band_of_its_spin_eV": 1.61, "hole_mass_mₑ": 3.7, "hole_masses_by_direction_mₑ": {"in the ab plane": 2.5, "along c": "over 50"}, "hole_density_of_states_mass_mₑ": 8.3, "effective_density_of_valence_states_at_300_K_per_cm3": 6e+20, "distance_to_the_next_valence_band_of_its_spin_eV": 1.4}, "ground_state": {"method": "r²SCAN+rVV10", "program": "dft", "energy_above_hull_meV_per_atom": 76, "magnetic_order": "antiferromagnetic"}, "notes_on_the_results": {"notes": ["Electrons: 3.41 mₑ in the ab plane and 2900 along c, with a harmonic mean of 5.11. Their density-of-states mass, with all bands and valleys, is 11.1 mₑ. At the edge's own wavevector, the next band of its spin lies 2.48 eV higher. Among the states within 0.1 eV of the edge, that vertical distance falls to about 1.61 eV.", "Holes: 2.47 mₑ in the ab plane and 1100 along c, with a harmonic mean of 3.71. Their density-of-states mass, with all bands and valleys, is 8.27 mₑ. At the edge's own wavevector, the next band of its spin lies 1.64 eV lower. Among the states within 0.1 eV of the edge, that vertical distance falls to about 1.40 eV.", "The gap of these bands, 0.62 eV, is well under HSE06's, 1.40, so their edges may be other states than the real ones, or have other shapes.", "The magnetic cell is twice as large as the crystal's primitive cell. That folds the bands, so the next band can be the same one, brought from another wavevector.", "The remaining notes are on the crystal's structure and ground state.", "Learned potentials relaxed some other structures of this formula and put them higher, and DFT didn't calculate them, so one may still be lower."], "on_the_method": {"known_error": "We have no test on magnets or on bands as narrow as its electrons' and holes', whose masses depend strongly on the functional, and whose real carriers often hop as small polarons."}}, "run_times": {"this_property": ["r²SCAN+rVV10 single point with band energies, 6 runs (14 atoms, 4×4×4 k-mesh, spin-polarised): from 13 s (bands at 1 k-point) to 2.1 min (bands at 320 k-points) on 16 vCPUs (Intel Xeon), summing to 6.8 min.", "BoltzTraP2, band interpolation and Boltzmann transport (14 atoms, 4 bands, 232 irreducible k-points): 2 s on 4 vCPUs (AMD EPYC).", "Together these used 1.8 vCPU-hours."]}}